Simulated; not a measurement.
{"molecule": "Ni(CO)2(thf)", "what": "The cross section and rate for the ionisation of dicarbonyl(tetrahydrofuran)nickel by electrons, with its polarisability, in the gas", "formula": "C6H8NiO3", "ligands": {"CO": "carbonyl", "thf": "tetrahydrofuran"}, "about": "Each species is calculated as one molecule in vacuum, in its lowest form found. Molecules are chosen to fill series, and some have never been made.", "series": ["The ions of Ni(CO)2L (L neutral), in the gas"], "method": {"structure": "The lowest form found of the neutral, a singlet, from starts that the learned potential OrbMol-v2 proposed. It was relaxed in ωB97X-D3(BJ), in PySCF.", "cross_section": "The binary-encounter-Bethe (BEB) model of Kim and Rudd (Phys. Rev. A 50, 3954), a formula with no fitted constant, on the binding and kinetic energies of Hartree–Fock orbitals from PySCF 2.15.1. Those are in def2-TZVP. The level with the largest share (96%) of the orbital that ωB97X-D3(BJ)'s ion lacks is moved to ωB97M-V's vertical ionisation energy, as is any that lies above that, and the others keep Hartree–Fock's energies, which are often too deep. The rates depend strongly on those levels, so they're rougher than the peak. It's the total over all the ions that a collision gives, but leaves out excitation followed by autoionisation. Orbitals of like energies are listed together. Atoms beyond Ne have that basis uncontracted, and SBKJC core potentials, after Huo and Kim (Chem. Phys. Lett. 319, 576). Ionisation from those cores is left out.", "on_G₀W₀'s_levels": "The same sum, on ωB97X-D3(BJ)'s orbitals in that basis, with their binding energies from PySCF's G₀W₀ (density-fitted, by analytic continuation), and with no level moved. Each estimates a band of the photoelectron spectrum, without spin–orbit coupling, though beyond about 20 eV a real band often breaks up into satellites. Levels that DFT puts deeper than 40 eV only keep DFT's energies, and are marked so. A level's make-up is Löwdin's, in the free atoms' orbitals.", "dipole_and_polarisability": "ωB97M-V without its VV10 term, in PySCF, with all electrons in x2c-TZVPPall and diffuse functions. The polarisability is the electronic part alone, from the dipole in small static fields."}, "checks_against_measurements": ["On 1 measured peak cross section of a transition metal's compound, BEB on Hartree–Fock's levels is off by 0.30 Å² (2.0%), but that is too few to judge. BEB on G₀W₀'s levels is off by 9.7%.", "The rates, and the cross sections away from the peak, aren't checked.", "On 23 measured first photoelectron bands of transition metals' compounds (mostly closed shells), G₀W₀ is off by a mean of 0.25 eV (2.6%) and at most 0.7 eV, which passes the limit of 5% that was set beforehand. Their deeper levels aren't checked.", "On 16 measured polarisabilities (of hydrides, halides, three metallocenes and OsO4), ωB97M-V is off by a mean of 0.31 Å³ (3.6%), which passes the limit of 6% that was set beforehand, as do its trends. It had no case like this one, so this counts as unchecked."], "doubts": ["Some of these results are doubtful; see the notes after them."], "vertical_ionisation_energy_eV": {"ωB97M-V": 6.83, "PBE0-D3(BJ)": 6.94, "r²SCAN-D4": 7.48, "B2GP-PLYP-D3(BJ)": 8.61}, "Hartree–Fock_orbitals_[binding_eV,kinetic_eV,electrons]": [[7.7, 141.7, 2], [9.8, 172.6, 2, "moved to the ionisation energy"], [10.5, 206.7, 2], [11.0, 205.5, 4], [12.5, 69.5, 2], [13.6, 30.5, 2], [13.8, 39.3, 2], [14.3, 35.5, 2], [14.9, 49.5, 2], [16.1, 43.8, 2], [16.2, 54.8, 4], [16.4, 56.6, 4], [16.5, 71.8, 2], [16.8, 27.0, 2], [17.1, 48.1, 2], [17.1, 54.4, 2], [19.4, 37.1, 2], [19.5, 31.2, 2], [20.9, 69.1, 4], [22.8, 39.2, 4], [27.8, 39.9, 2], [29.6, 40.5, 2], [38.4, 66.1, 2], [39.8, 77.3, 4], [84.0, 125.5, 6], [129.9, 66.2, 2], [307.4, 436.1, 12], [560.8, 794.4, 6]], "BEB_cross_section_Å²": {"8 eV": 0.121, "10 eV": 0.45, "12 eV": 0.846, "15 eV": 1.78, "20 eV": 4.86, "30 eV": 10.9, "50 eV": 16.9, "70 eV": 19.0, "100 eV": 19.5, "200 eV": 17.0, "500 eV": 10.9, "1000 eV": 6.89}, "its_peak": {"eV": 95, "Å²": 19.5}, "BEB_rate_coefficient_for_Maxwellian_electrons_m³_per_s": {"kT = 2 eV": {"value": 5.6e-16, "with_the_methods'_highest_and_lowest_ionisation_energies": [2.9e-16, 5.6e-16]}, "kT = 3 eV": {"value": 3.3e-15, "with_the_methods'_highest_and_lowest_ionisation_energies": [2.3e-15, 3.3e-15]}, "kT = 5 eV": {"value": 2e-14, "with_the_methods'_highest_and_lowest_ionisation_energies": [1.7e-14, 2e-14]}, "kT = 10 eV": {"value": 1.1e-13, "with_the_methods'_highest_and_lowest_ionisation_energies": [1e-13, 1.1e-13]}}, "on_G₀W₀'s_levels": {"G₀W₀_levels_[binding_eV,kinetic_eV,electrons,make-up]": [[7.0, 173.7, 2, "68% Ni 3d"], [7.2, 210.3, 4, "88% Ni 3d"], [7.3, 170.3, 2, "67% Ni 3d"], [7.6, 201.8, 2, "87% Ni 3d"], [11.0, 60.8, 2, "57% O 2p, 22% H 1s"], [12.9, 42.3, 2, "74% C 2p"], [13.0, 30.6, 2, "52% C 2p, 46% H 1s"], [13.4, 36.5, 2, "74% C 2p, 22% H 1s"], [13.6, 53.1, 2, "41% C 2p, 38% O 2p"], [13.9, 71.4, 2, "32% C 2s, 26% C 2p"], [14.9, 56.3, 10, "58% O 2p, 29% C 2p"], [15.0, 38.0, 2, "47% C 2p, 26% H 1s"], [15.7, 27.6, 2, "65% C 2p, 31% H 1s"], [15.8, 44.7, 2, "41% C 2p, 34% O 2p"], [17.7, 40.2, 2, "39% C 2p, 30% O 2p"], [17.9, 29.7, 2, "60% C 2p"], [18.0, 71.6, 2, "54% O 2p, 20% C 2s"], [18.2, 62.2, 2, "40% O 2p, 24% C 2s"], [20.6, 38.7, 2, "31% C 2p, 29% C 2s"], [20.6, 42.0, 2, "32% C 2s, 28% C 2p"], [24.6, 41.4, 2, "53% C 2s, 21% H 1s"], [25.8, 42.1, 2, "53% C 2s"], [32.7, 65.9, 2, "58% O 2s"], [33.7, 78.4, 4, "58% O 2s"], [72.1, 125.3, 6, "99% Ni 3p", "DFT's"], [112.9, 65.9, 2, "97% Ni 3s", "DFT's"], [281.2, 435.5, 12, "99% C 1s", "DFT's"], [524.3, 793.8, 6, "100% O 1s", "DFT's"]], "BEB_cross_section_Å²": {"8 eV": 0.249, "10 eV": 0.937, "12 eV": 1.64, "15 eV": 3.13, "20 eV": 7.43, "30 eV": 14.5, "50 eV": 21.0, "70 eV": 23.1, "100 eV": 23.4, "200 eV": 20.2, "500 eV": 12.8, "1000 eV": 8.09}, "its_peak": {"eV": 90, "Å²": 23.5}, "BEB_rate_coefficient_for_Maxwellian_electrons_m³_per_s": {"kT = 2 eV": 1.1e-15, "kT = 3 eV": 5.8e-15, "kT = 5 eV": 3.1e-14, "kT = 10 eV": 1.5e-13}, "agreement": "Its first level, at 6.98 eV, is 2% above ωB97M-V's vertical ionisation energy without its spin–orbit shift. Its peak is 21% above that on Hartree–Fock's levels, and its rate at kT = 3 eV is 74% above theirs."}, "in_ωB97M-V": {"dipole_moment_D": 6.35, "mean_polarisability_Å³": 16.3}, "atoms_in_ωB97X-D3(BJ)_Å": "Ni 0.000 0.000 0.000; C 1.722 -0.106 -0.370; O 2.861 -0.078 -0.505; C -0.585 1.056 1.287; O -0.827 1.778 2.145; C -2.266 -2.378 -2.810; C -3.281 -2.264 -1.669; C -2.753 -1.067 -0.888; O -1.321 -1.105 -1.067; C -0.957 -2.035 -2.108; H -2.486 -1.637 -3.595; H -2.242 -3.374 -3.276; H -4.314 -2.115 -2.016; H -3.259 -3.171 -1.042; H -3.127 -0.111 -1.292; H -2.962 -1.102 0.190; H -0.212 -1.549 -2.754; H -0.495 -2.919 -1.636", "notes_on_the_results": {"doubts": ["The double hybrid lies 1.13 eV outside the other functionals' range for the vertical ionisation energy. Either side may be wrong, as where one determinant describes a species badly."]}, "run_times": ["ωB97X-D3(BJ) relaxations of a neutral species, with its vibrations, and its single points in four functionals and with spin–orbit coupling, and its ions at that structure, its Hartree–Fock orbitals and its dipole in small fields, in PySCF (18 atoms): 1,773 s on 8 vCPUs (AMD EPYC).", "ωB97X-D3(BJ) single points of a neutral and its cation, with the neutral's Hartree–Fock orbitals and G0W0 levels, in PySCF (18 atoms): 254 s on 8 vCPUs (Intel Xeon)."]}